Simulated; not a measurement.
{"formula": "C9H9NO3S", "space_group": "P-1", "property": "spin–orbit splittings at the band edges", "method": {"name": "r²SCAN with spin–orbit coupling", "program": "dft", "known_error": "In our tests on 11 semiconductors with no atom heavier than tellurium, r²SCAN's split-off energies were typically 5% under the measured ones (in Carrier and Wei, arXiv:cond-mat/0403409), while its gaps are usually too narrow, and its spin splittings have had only one test against measurement (Sakano et al., arXiv:1205.3005)."}, "notes": ["The bands, and so the gap, were made self-consistent with spin–orbit coupling, with no atom moved.", "The crystal has an inversion, which with time reversal keeps every level twofold, so no band's spins are split.", "Coordinates of k are in the reciprocal axes of the conventional cell.", "The remaining notes are on the crystal's structure and ground state.", "In a crystal of molecules, the gap in r²SCAN+rVV10 was typically 35 to 45% narrower than by G₀W₀ in our tests."], "values": {"r²SCAN_gap_without_the_coupling_eV": 2.64, "r²SCAN_gap_with_the_coupling_eV": 2.64, "valence_top_at": "near k = (0.48, 0.44, 0)", "conduction_bottom_at": "zone-boundary point k = (0.5, 0, 0)", "valence_spin_splitting_meV": 0, "valence_spin_splitting_coefficient_α_eV_Å": 0, "conduction_spin_splitting_meV": 0, "conduction_spin_splitting_coefficient_α_eV_Å": 0}, "structure": {"cell": {"a": 7.27, "b": 8.4, "c": 8.632, "alpha": 67.74, "beta": 69.79, "gamma": 65.26}, "sites": [["C", "2i", 0.1704, 0.2425, 0.4262], ["C", "2i", 0.1951, 0.9964, 0.1126], ["C", "2i", 0.201, 0.4162, 0.2937], ["C", "2i", 0.2374, 0.4303, 0.1115], ["C", "2i", 0.2455, 0.2906, 0.0534], ["C", "2i", 0.2638, 0.5908, 0.9905], ["C", "2i", 0.2758, 0.3181, 0.8773], ["C", "2i", 0.2937, 0.6174, 0.8171], ["C", "2i", 0.2996, 0.4796, 0.7611], ["H", "2i", 0.0066, 0.2538, 0.4604], ["H", "2i", 0.0602, 0.0666, 0.0548], ["H", "2i", 0.1678, 0.8844, 0.2234], ["H", "2i", 0.2214, 0.2173, 0.5407], ["H", "2i", 0.2623, 0.6931, 0.0388], ["H", "2i", 0.2828, 0.2125, 0.8308], ["H", "2i", 0.3313, 0.9422, 0.0185], ["H", "2i", 0.3144, 0.7422, 0.7257], ["H", "2i", 0.3242, 0.4973, 0.625], ["O", "2i", 0.1901, 0.5383, 0.3436], ["O", "2i", 0.2522, 0.8943, 0.4528], ["O", "2i", 0.4697, 0.9682, 0.6993], ["N", "2i", 0.221, 0.1269, 0.1698], ["S", "2i", 0.3127, 0.0509, 0.3458]], "relaxed_in": "r²SCAN+rVV10", "starting_structure": "a measured one from the Crystallography Open Database"}, "ground_state": {"method": "r²SCAN+rVV10", "program": "dft", "energy_above_hull_meV_per_atom": 250, "magnetic_order": "none"}, "notes_on_the_results": {"notes": ["Without the coupling, neither edge is a threefold level that lies clear of the other bands, so no split-off energy is given.", "The remaining notes are on the crystal's structure and ground state.", "Its volume ends 6% smaller than in the measured structure from which it began. The calculation leaves out thermal and zero-point expansion."]}, "run_times": {"this_property": ["r²SCAN single point, 2 runs (46 atoms): 4 s (24 k-points) and 9 s (100 k-points) on 16 vCPUs (AMD EPYC).", "r²SCAN single point with band energies, 2 runs (46 atoms, 24 k-points): 9 s (bands at 44 k-points) and 20 s (bands at 126 k-points) on 16 vCPUs (AMD EPYC).", "r²SCAN+SOC single point with band energies (46 atoms, 24 k-points, with a search for the band edges over many further k-points): 15 s on 16 vCPUs (AMD EPYC).", "Together these used 15 vCPU-minutes."]}}